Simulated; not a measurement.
{"material": "amorphous Al₇₉P₂₁ oxide", "nominal_atomic_percent": {"Al": 29.15, "O": 63.1, "P": 7.75}, "how_its_cells_were_made": "The learned potential PET-MAD-S 1.6 cooled 6 melts of about 103 atoms (starting temperature 3100 to 3500 K) at 69 to 77 K/ps, with its pressure corrected to DFT's, to 45% of their starting temperature, and then to 300 K in a few ps. VASP, in r²SCAN+rVV10 without spin, then relaxed each glass's atoms and volume at 0 K. Springs kept the hot anions from pairing. So fast a quench leaves more disorder than a real glass has, and the composition may really crystallise or unmix.", "cell": "Number 6 of 6. One cell's values scatter about the glass's.", "atoms_in_the_cell": {"Al": 30, "O": 65, "P": 8}, "structure": {"method": "A learned potential's quench, last relaxed in r²SCAN+rVV10 by our DFT code.", "cubic_cell_side_angstrom": 10.743, "positions_angstrom": {"Al": [[2.7, 2.02, 3.19], [0.1, 0.67, 2.84], [2.38, 7.63, 6.06], [8.05, 0.24, 1.6], [0.97, 4.8, 4.94], [9.38, 7.03, 5.48], [2.55, 2.11, 6.11], [10.73, 5.95, 7.6], [7.81, 6.67, 8.3], [4.62, 8.46, 3.87], [4.38, 4.52, 2.25], [8.57, 4.18, 9.09], [3.84, 3.47, 9.88], [8.8, 10.16, 4.58], [7.24, 6.2, 0.79], [5.14, 3.9, 7.18], [1.27, 8.21, 8.81], [2.19, 10.01, 4.42], [0.46, 3.81, 1.97], [9.05, 7.85, 2.67], [4.06, 9.07, 9.83], [1.92, 6.68, 3.29], [7.97, 4.31, 5.99], [1.68, 10.33, 7.57], [5.08, 3.32, 4.63], [6.77, 6.04, 3.87], [9.22, 9.14, 7.61], [10.29, 2.21, 5.39], [0.14, 1.33, 0.09], [0.96, 4.26, 9.92]], "O": [[4.78, 5.58, 6.6], [10.38, 4.74, 8.83], [5.43, 6.0, 1.08], [2.27, 1.14, 7.47], [1.62, 0.4, 0.2], [7.67, 10.29, 10.72], [9.94, 0.78, 4.37], [0.69, 2.97, 0.34], [4.07, 7.93, 6.61], [5.22, 3.71, 8.85], [9.4, 7.19, 7.49], [1.17, 10.13, 3.09], [2.68, 9.23, 8.74], [10.11, 7.35, 3.93], [7.94, 5.95, 5.16], [0.58, 5.35, 0.65], [3.83, 3.91, 0.8], [10.14, 1.12, 9.32], [7.22, 0.12, 4.85], [2.88, 8.29, 4.1], [7.87, 5.79, 9.87], [6.94, 7.94, 0.33], [7.55, 6.87, 2.57], [9.13, 3.39, 5.17], [5.65, 4.74, 3.56], [0.19, 9.44, 8.15], [7.98, 5.0, 7.6], [6.45, 7.33, 7.26], [9.63, 7.19, 1.12], [1.45, 6.99, 7.55], [2.66, 1.0, 4.67], [8.49, 0.04, 7.79], [5.74, 9.27, 9.35], [3.59, 1.69, 10.08], [0.97, 2.26, 2.82], [2.43, 4.22, 9.12], [3.37, 1.23, 1.84], [7.65, 2.02, 1.7], [8.06, 8.49, 8.95], [1.82, 9.37, 6.05], [1.05, 5.0, 3.18], [6.36, 3.63, 5.9], [4.92, 10.08, 4.32], [9.48, 3.68, 2.2], [3.59, 3.48, 3.51], [2.13, 6.19, 5.04], [9.04, 8.9, 5.81], [9.86, 0.69, 1.38], [6.46, 10.69, 2.46], [5.6, 7.24, 4.82], [3.43, 6.2, 2.29], [8.48, 2.57, 8.12], [3.99, 3.08, 6.11], [8.76, 3.26, 10.58], [0.63, 7.44, 10.16], [8.75, 9.59, 2.86], [10.33, 1.38, 6.92], [4.88, 8.2, 2.18], [10.5, 5.59, 5.93], [3.76, 7.54, 0.01], [3.89, 10.19, 0.35], [1.25, 7.48, 1.84], [7.31, 4.5, 1.42], [5.51, 1.73, 3.99], [1.15, 3.12, 5.51]], "P": [[0.35, 6.88, 0.8], [3.11, 0.75, 0.42], [6.05, 0.33, 3.87], [5.25, 6.99, 6.41], [8.29, 3.35, 1.3], [4.36, 7.06, 1.32], [7.08, 9.05, 10.06], [9.31, 1.3, 8.06]]}}, "density": {"method": "The volume that VASP's r²SCAN+rVV10 gave after the learned potential's quench.", "known_error": "It was 4% from the measured density (root mean square) in 45 oxide glasses and dense films.", "g_per_cm3": 2.81}, "thermal_conductivity": {"method": "Calculated by the harmonic theory of Allen and Feldman, in r²SCAN+rVV10 without spin, by our plane-wave PAW DFT code. That relaxed the cell's atoms again at its volume, to 0.003 eV/Å, and found its force constants by perturbation theory, at 500 eV and Γ. They were interpolated to 4×4×4 wavevectors, with the long-ranged forces of the Born charges. A mode's diffusivity sums its couplings to the others by the heat flux, and we gave that sum's delta function a Gaussian's standard deviation of 1.5 meV, which is four spacings of the lower half of the modes. The modes have Bose–Einstein statistics, and the structure is frozen at every temperature. Anharmonicity, the long free paths of sound waves, any electrons' heat and a film's interfaces are left out.", "known_error": "It usually reads low, and it failed its check on films. For about 55 bulk oxide glasses at room temperature, it gave a median 0.8 of the measured value, and 0.65 to 1.1 for eight in ten. About a quarter of those were measured as diffusivities, which we multiplied by our own heat capacities. For 19 oxide and nitride films the median was 0.8 too, but that range was 0.5 to 1.6, and it predicted the changes between one laboratory's films no better than assuming none. In–Zn and In–Ga–Zn oxides read 0.45 to 0.75, and no oxide of Hf or Zr could be checked. Other temperatures are nearly unchecked, and the cold values can be much lower still, as Si₃N₄'s was at 100 K.", "at_300_k_w_per_m_k": 1.12, "along_x_y_and_z_at_300_k_w_per_m_k": [0.937, 1.19, 1.22], "by_temperature_w_per_m_k": {"100 K": 0.478, "150 K": 0.716, "200 K": 0.893, "250 K": 1.02, "300 K": 1.12, "400 K": 1.24, "500 K": 1.32, "600 K": 1.36}}, "dielectric_response": {"method": "Perturbation theory in r²SCAN+rVV10 by our DFT code, on a shifted 2×2×2 mesh, with the ions' part from the harmonic modes at Γ. One soft mode can dominate that part in a cell.", "known_error": "These weren't themselves checked against measurements. In 356 oxide cells both constants were a median 2% above those of a method in VASP, whose static constant erred by about 25% against measured oxides. That one was 1.6 to 1.8 times too high for five of nine films with much La or Zr, and only 0.4 to 0.6 of the four highest measured constants, those of Nb₂O₅, SrTa₂O₆, LaLuO₃ and a bismuth borate.", "electronic_dielectric_constant": 2.54, "static_dielectric_constant": 6.17, "mean_born_charges_e": {"Al": 2.75, "O": -1.7, "P": 3.55}}, "run_times": ["r²SCAN+rVV10 relaxation, perturbation theory with a field and Allen–Feldman sums in our DFT code (103 atoms): 373 s on 16 vCPUs (AMD EPYC)."]}